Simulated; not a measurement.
{"subject": "A step of wet etching: the Ge–O bond of GeF₃–OSi(OH)₃, attacked in water by H₃O⁺ (hydrolysis), with 3 further water molecules", "context": "The cluster is a free molecule that stands for one site of a silicate of Ge, with no lattice to hold it. The etchant is met in acid baths. Clusters and etchants are crossed systematically, so this needn't be a workable etch, and one step's rate isn't a film's etch rate.", "cluster_smiles": "O[Si](O)(O)[O:2][Ge:1]([F])([F])[F]", "etchant_smiles": "[OH3+:3]", "numbered_atoms": "1 is the centre, 2 leaves it, and 3 or an atom like it attacks. Protons on N, O, S and halogens are free to move, so the names are of the starting forms.", "total_charge": 1, "method": {"search": "A learned potential (OrbMol-v2), with a correction for the solvent that we fitted to DFT, searched at random for the complexes, intermediates and saddles, with protons passing directly or by way of the other molecules. It kept only paths on which the named etchant breaks the named bond, though a water may bind the centre too, and which leave the cluster's other bonds whole. So an attack by another of the molecules, on another bond or on a capping group may be faster. Most of that search ran on a quicker network that we taught to copy the potential, which then refined the lowest. All structures are closed shells, so no path by way of radicals, or of the solid's own electrons and holes, was searched.", "structures_and_vibrations": "B3LYP-D4 in PySCF, in a C-PCM continuum of water with SMD's radii (but at least 2 Å for metals), then converged the lowest candidates, followed each saddle downhill to both its ends by relaxations in short steps, and gave the vibrations, by differences of its forces. Its basis is def2-SVP on H to F, and def2-TZVP on heavier atoms without the main groups' f functions, with diffuse functions on N, chalcogens and halogens. Every structure, vibration and energy here is from DFT or beyond. ", "energies": "Final energies are single points by PySCF, in the def2-TZVPD basis with density fitting, in SMD's continuum of water at 25 °C, with SMD18's radii for Br and I and at least 2 Å for each metal. Elements past Kr have def2's scalar-relativistic core potentials, and there is no other relativity, no spin–orbit coupling and no counterpoise correction. The second continuum is C-PCM, with 1.2 times the van der Waals radii (1.32 Å for H, and at least 2.4 Å for metals) and no surface tensions. The values in a vacuum are on the same structures. There most ions with two or more negative charges don't bind their last electrons, which only the basis holds in. CCSD(T) is a composite estimate of its basis limit in a vacuum, with ωB97M-V's solvation energy added: Hartree–Fock in quadruple zeta, MP2's correlation extrapolated from triple and quadruple zeta (both by PySCF), and Psi4's DLPNO-CCSD(T) less its local MP2 in triple zeta, with its normal cut-offs, but for a tight one on pairs and looser ones on triples. The bases are jun-cc-pV(n+d)Z for H, B to F and Al to Cl, cc-pwCVnZ for the d block, and aug-cc-pwCVnZ less its highest diffuse shell for the heavier p block, with core potentials from Cu on. The d block's outer cores and the heavier p block's d shells are correlated, and other cores are frozen. On 14 small reactions of ours, the local approximation was 0.014 eV (0.6% of their mean size) from canonical CCSD(T) on average, and at most 0.04 eV (3%), and bound every complex a little too weakly.", "charges_and_bond_orders": "Charges, Wiberg's bond orders (both in intrinsic atomic orbitals) and frontier levels are ωB97M-V's in SMD. Atoms are numbered by their lines in that point's own structure, and angles are in degrees.", "free_energies": "A free energy adds to each method's energy the zero-point and thermal terms of a rigid rotor and harmonic oscillator, with Grimme's free-rotor entropy for soft modes, at 1 mol/L. Each state is the lowest arrangement that was found for it, with no symmetry number or entropy of conformers, so values are for one bond. Changes of conformer and of hydrogen bonds, the moves of protons away from an intermediate's centre or within the reactants' and products' complexes, and a metal's uptake of water are all taken to be fast.", "barriers_and_rates": "The barrier is the largest rise in free energy along the path, from the separate reactants, their complex, or any intermediate that is reached before that rise's top. B3LYP-D4, with estimated thermal terms, judges which minima off the path are so reached. But where such a minimum seemed deep enough to raise the barrier, and its way in lay within about 30 kJ/mol of that top, ωB97M-V at 25 °C settles it for all methods. Every method's barrier is along the path that is lowest by ωB97M-V, which needn't be its own lowest. Rates are Eyring's, with no tunnelling or recrossing. The continuum is that of pure water at 25 °C at every temperature, which is a rough stand-in for a hot or concentrated bath, and its own entropy is counted in the energy. Bringing molecules together costs a gas's entropy here, so a barrier from the separate reactants probably grows too fast with temperature, by roughly 15 kJ/mol in 100 K, and these rates give no reliable activation energy."}, "known_errors": "These calculations missed their check against measurements, in every method. On 31 measured rates of molecules in water, ωB97M-V's barriers are 13 kJ/mol (17%) off on average, which is over a hundredfold in rate. It orders 49 of 53 clearly different pairs of molecules' rates rightly, but its differences are about as far off as the measured ones are large. Against 19 etch rates of Si, Ge and their compounds, each taken as one site's barrier, it's 27 kJ/mol (30%) off, and orders only 16 of 21 clear pairs rightly, so it doesn't predict selectivities. Its 22 activation energies are 30 kJ/mol (51%) too low on average. No molecule tested an oxidation, fluoride's attack on Si, or any bond of Si or Ge but Si–O, and nothing tested HfO₂, ZrO₂, a low-k film or any III–V compound but AlN. Water's own path also runs in such a bath, so a barrier above water's doesn't mean that this etchant slows the step. In our own tests, three new searches in place of the one, with an earlier and less thorough way of following them up, moved 102 barriers by 4 kJ/mol (6%) on average, 13 of them by over 10, and by at most 26. Converging and vibrating the structures again in a triple-zeta basis on every atom moved 21 smaller cases' barriers by 1.2 kJ/mol (1.4%) on average, and by at most 4. The forces leave out the grid's response. Adding it, on a finer grid, moved 34 structures' free energies by 0.3 kJ/mol on average (0.4% of a typical barrier), and by at most 3.", "separate_reactants": {"about": "The zero of every level is the cluster alone at 1 mol/L, and the etchant together with its waters at 1 mol/L, each in the continuum.", "cluster": {"centre": "Ge6", "centre's_charge": 2.02, "centre's_neighbours": [{"atoms": "Ge6–O5", "group": "O(Si), which leaves", "length_ang": 1.718, "bond_order": 0.82, "charge": -0.96, "hydrogen_bonds_accepted": 0}, {"atoms": "Ge6–F7", "group": "F", "length_ang": 1.729, "bond_order": 0.68, "charge": -0.54, "hydrogen_bonds_accepted": 0, "angle_from_the_leaving_atom": 113}, {"atoms": "Ge6–F8", "group": "F", "length_ang": 1.729, "bond_order": 0.68, "charge": -0.54, "hydrogen_bonds_accepted": 0, "angle_from_the_leaving_atom": 113}, {"atoms": "Ge6–F9", "group": "F", "length_ang": 1.726, "bond_order": 0.69, "charge": -0.54, "hydrogen_bonds_accepted": 0, "angle_from_the_leaving_atom": 110}], "highest_filled_eV": -11.735, "lowest_empty_eV": 0.111}, "etchant_with_its_waters": {"molecules": "H₃O⁺ + 3 H₂O", "highest_filled_eV": -12.24, "imaginary_modes_counted_as_real_per_cm": ["30i"]}}, "mechanism": "associative: the centre takes a new group, and the bond breaks afterwards", "lowest_path_found": [{"point": "the reactants' complex", "molecules": "GeSiH₃O₄F₃ + H₃O⁺ + 3 H₂O", "free_energy_at_25_C_kJ_per_mol": {"ωB97M-V": 34.6, "PBE0-D3(BJ)": 28.5, "r²SCAN-D4": 28.0, "LC-ωPBE-D3(BJ)": 37.8, "ωB97M-V in C-PCM": 51.1}, "energy_without_thermal_terms_by_ωB97M-V_kJ_per_mol": -41.0, "centre": "Ge6", "centre's_charge": 2.02, "centre's_neighbours": [{"atoms": "Ge6–O5", "group": "O(Si), which leaves", "length_ang": 1.707, "bond_order": 0.85, "charge": -0.95, "hydrogen_bonds_accepted": 0}, {"atoms": "Ge6–F7", "group": "F", "length_ang": 1.734, "bond_order": 0.67, "charge": -0.53, "hydrogen_bonds_accepted": 1, "angle_from_the_leaving_atom": 112}, {"atoms": "Ge6–F8", "group": "F", "length_ang": 1.724, "bond_order": 0.7, "charge": -0.53, "hydrogen_bonds_accepted": 0, "angle_from_the_leaving_atom": 111}, {"atoms": "Ge6–F9", "group": "F", "length_ang": 1.733, "bond_order": 0.67, "charge": -0.53, "hydrogen_bonds_accepted": 1, "angle_from_the_leaving_atom": 115}], "imaginary_modes_counted_as_real_per_cm": ["14i"]}, {"point": "saddle 1", "what": "Between the two ends of its descents, Ge6–O10 forms and H17 moves from O10 to O13.", "unstable_mode_per_cm": "387i", "that_mode_mostly_changes": ["O13–H17", "O10–H17"], "free_energy_at_25_C_kJ_per_mol": {"ωB97M-V": 35.8, "PBE0-D3(BJ)": 32.5, "r²SCAN-D4": 25.0, "LC-ωPBE-D3(BJ)": 38.0, "ωB97M-V in C-PCM": 44.6}, "energy_without_thermal_terms_by_ωB97M-V_kJ_per_mol": -33.8, "centre": "Ge6", "centre's_charge": 1.97, "centre's_neighbours": [{"atoms": "Ge6–O5", "group": "O(Si), which leaves", "length_ang": 1.721, "bond_order": 0.8, "charge": -0.96, "hydrogen_bonds_accepted": 0}, {"atoms": "Ge6–F7", "group": "F", "length_ang": 1.753, "bond_order": 0.64, "charge": -0.57, "hydrogen_bonds_accepted": 0, "angle_from_the_leaving_atom": 103}, {"atoms": "Ge6–F8", "group": "F", "length_ang": 1.735, "bond_order": 0.67, "charge": -0.54, "hydrogen_bonds_accepted": 0, "angle_from_the_leaving_atom": 116}, {"atoms": "Ge6–F9", "group": "F", "length_ang": 1.736, "bond_order": 0.67, "charge": -0.54, "hydrogen_bonds_accepted": 0, "angle_from_the_leaving_atom": 120}, {"atoms": "Ge6–O10", "group": "OH₃", "length_ang": 2.429, "bond_order": 0.18, "charge": -0.6, "hydrogen_bonds_accepted": 0, "angle_from_the_leaving_atom": 85}], "other_changing_bonds": [{"atoms": "O10–H17", "length_ang": 1.156, "bond_order": 0.47}, {"atoms": "O13–H17", "length_ang": 1.271, "bond_order": 0.36}]}, {"point": "intermediate 1", "what": "an adduct", "molecules": "GeSiH₅O₅F₃ + H₃O⁺ + 2 H₂O", "free_energy_at_25_C_kJ_per_mol": {"ωB97M-V": 9.7, "PBE0-D3(BJ)": 7.4, "r²SCAN-D4": 0.2, "LC-ωPBE-D3(BJ)": 12.8, "ωB97M-V in C-PCM": 20.0}, "energy_without_thermal_terms_by_ωB97M-V_kJ_per_mol": -73.1, "centre": "Ge6", "centre's_charge": 1.93, "centre's_neighbours": [{"atoms": "Ge6–O5", "group": "O(Si), which leaves", "length_ang": 1.751, "bond_order": 0.73, "charge": -0.97, "hydrogen_bonds_accepted": 0}, {"atoms": "Ge6–F7", "group": "F", "length_ang": 1.753, "bond_order": 0.64, "charge": -0.56, "hydrogen_bonds_accepted": 0, "angle_from_the_leaving_atom": 120}, {"atoms": "Ge6–F8", "group": "F", "length_ang": 1.787, "bond_order": 0.59, "charge": -0.59, "hydrogen_bonds_accepted": 0, "angle_from_the_leaving_atom": 96}, {"atoms": "Ge6–F9", "group": "F", "length_ang": 1.778, "bond_order": 0.59, "charge": -0.55, "hydrogen_bonds_accepted": 1, "angle_from_the_leaving_atom": 122}, {"atoms": "Ge6–O11", "group": "OH₂", "length_ang": 1.982, "bond_order": 0.43, "charge": -0.67, "hydrogen_bonds_accepted": 0, "angle_from_the_leaving_atom": 87}]}, {"point": "saddle 2", "what": "Between the two ends of its descents, Ge6–O12 forms.", "unstable_mode_per_cm": "77i", "that_mode_mostly_changes": ["Ge6–O12"], "free_energy_at_25_C_kJ_per_mol": {"ωB97M-V": 21.1, "PBE0-D3(BJ)": 22.7, "r²SCAN-D4": 12.6, "LC-ωPBE-D3(BJ)": 25.3, "ωB97M-V in C-PCM": 23.8}, "energy_without_thermal_terms_by_ωB97M-V_kJ_per_mol": -60.3, "centre": "Ge6", "centre's_charge": 1.91, "centre's_neighbours": [{"atoms": "Ge6–O5", "group": "O(Si), which leaves", "length_ang": 1.756, "bond_order": 0.71, "charge": -0.98, "hydrogen_bonds_accepted": 0}, {"atoms": "Ge6–F7", "group": "F", "length_ang": 1.755, "bond_order": 0.62, "charge": -0.57, "hydrogen_bonds_accepted": 0, "angle_from_the_leaving_atom": 111}, {"atoms": "Ge6–F8", "group": "F", "length_ang": 1.788, "bond_order": 0.58, "charge": -0.59, "hydrogen_bonds_accepted": 0, "angle_from_the_leaving_atom": 95}, {"atoms": "Ge6–F9", "group": "F", "length_ang": 1.766, "bond_order": 0.62, "charge": -0.57, "hydrogen_bonds_accepted": 0, "angle_from_the_leaving_atom": 140}, {"atoms": "Ge6–O11", "group": "OH₂", "length_ang": 1.985, "bond_order": 0.43, "charge": -0.67, "hydrogen_bonds_accepted": 0, "angle_from_the_leaving_atom": 85}, {"atoms": "Ge6–O12", "group": "OH₂", "length_ang": 3.122, "bond_order": 0.04, "charge": -0.69, "hydrogen_bonds_accepted": 1, "angle_from_the_leaving_atom": 74}]}, {"point": "intermediate 2", "what": "an adduct", "molecules": "GeSiH₇O₆F₃ + H₃O⁺ + H₂O", "free_energy_at_25_C_kJ_per_mol": {"ωB97M-V": -6.5, "PBE0-D3(BJ)": 1.3, "r²SCAN-D4": -15.0, "LC-ωPBE-D3(BJ)": 0.9, "ωB97M-V in C-PCM": 4.4}, "energy_without_thermal_terms_by_ωB97M-V_kJ_per_mol": -96.3, "centre": "Ge6", "centre's_charge": 1.85, "centre's_neighbours": [{"atoms": "Ge6–O5", "group": "O(Si), which leaves", "length_ang": 1.808, "bond_order": 0.63, "charge": -1.0, "hydrogen_bonds_accepted": 0}, {"atoms": "Ge6–F7", "group": "F", "length_ang": 1.836, "bond_order": 0.49, "charge": -0.56, "hydrogen_bonds_accepted": 1, "angle_from_the_leaving_atom": 92}, {"atoms": "Ge6–F8", "group": "F", "length_ang": 1.791, "bond_order": 0.57, "charge": -0.6, "hydrogen_bonds_accepted": 0, "angle_from_the_leaving_atom": 95}, {"atoms": "Ge6–F9", "group": "F", "length_ang": 1.798, "bond_order": 0.56, "charge": -0.6, "hydrogen_bonds_accepted": 0, "angle_from_the_leaving_atom": 172}, {"atoms": "Ge6–O11", "group": "OH₂", "length_ang": 2.002, "bond_order": 0.4, "charge": -0.67, "hydrogen_bonds_accepted": 0, "angle_from_the_leaving_atom": 88}, {"atoms": "Ge6–O13", "group": "OH₂", "length_ang": 2.005, "bond_order": 0.41, "charge": -0.67, "hydrogen_bonds_accepted": 0, "angle_from_the_leaving_atom": 91}]}, {"point": "saddle 3", "what": "Between the two ends of its descents, H19 moves from O11 to O5.", "unstable_mode_per_cm": "362i", "that_mode_mostly_changes": ["O11–H19", "O5–H19"], "free_energy_at_25_C_kJ_per_mol": {"ωB97M-V": -9.4, "PBE0-D3(BJ)": -2.0, "r²SCAN-D4": -22.7, "LC-ωPBE-D3(BJ)": -4.1, "ωB97M-V in C-PCM": -5.1}, "energy_without_thermal_terms_by_ωB97M-V_kJ_per_mol": -79.8, "note": "By ωB97M-V, with the thermal terms, it lies under a neighbouring minimum, and so is no barrier from that side.", "centre": "Ge6", "centre's_charge": 1.85, "centre's_neighbours": [{"atoms": "Ge6–O5", "group": "OH(Si), which leaves", "length_ang": 1.935, "bond_order": 0.46, "charge": -0.88, "hydrogen_bonds_accepted": 0}, {"atoms": "Ge6–F7", "group": "F", "length_ang": 1.794, "bond_order": 0.56, "charge": -0.6, "hydrogen_bonds_accepted": 0, "angle_from_the_leaving_atom": 88}, {"atoms": "Ge6–F8", "group": "F", "length_ang": 1.789, "bond_order": 0.58, "charge": -0.6, "hydrogen_bonds_accepted": 0, "angle_from_the_leaving_atom": 179}, {"atoms": "Ge6–F9", "group": "F", "length_ang": 1.795, "bond_order": 0.55, "charge": -0.6, "hydrogen_bonds_accepted": 0, "angle_from_the_leaving_atom": 89}, {"atoms": "Ge6–O12", "group": "OH₂", "length_ang": 1.992, "bond_order": 0.42, "charge": -0.65, "hydrogen_bonds_accepted": 0, "angle_from_the_leaving_atom": 89}, {"atoms": "Ge6–O13", "group": "OH₂", "length_ang": 1.928, "bond_order": 0.48, "charge": -0.68, "hydrogen_bonds_accepted": 0, "angle_from_the_leaving_atom": 87}], "other_changing_bonds": [{"atoms": "O5–H19", "length_ang": 1.18, "bond_order": 0.43}, {"atoms": "O11–H19", "length_ang": 1.234, "bond_order": 0.39}]}, {"point": "intermediate 3", "what": "an adduct", "molecules": "GeSiH₈O₆F₃⁺ + 2 H₂O", "free_energy_at_25_C_kJ_per_mol": {"ωB97M-V": -5.7, "PBE0-D3(BJ)": 2.5, "r²SCAN-D4": -17.1, "LC-ωPBE-D3(BJ)": 0.0, "ωB97M-V in C-PCM": -2.4}, "energy_without_thermal_terms_by_ωB97M-V_kJ_per_mol": -81.0, "centre": "Ge6", "centre's_charge": 1.86, "centre's_neighbours": [{"atoms": "Ge6–O5", "group": "OH(Si), which leaves", "length_ang": 1.965, "bond_order": 0.43, "charge": -0.85, "hydrogen_bonds_accepted": 0}, {"atoms": "Ge6–F7", "group": "F", "length_ang": 1.787, "bond_order": 0.57, "charge": -0.6, "hydrogen_bonds_accepted": 0, "angle_from_the_leaving_atom": 87}, {"atoms": "Ge6–F8", "group": "F", "length_ang": 1.785, "bond_order": 0.58, "charge": -0.59, "hydrogen_bonds_accepted": 0, "angle_from_the_leaving_atom": 179}, {"atoms": "Ge6–F9", "group": "F", "length_ang": 1.792, "bond_order": 0.55, "charge": -0.6, "hydrogen_bonds_accepted": 0, "angle_from_the_leaving_atom": 87}, {"atoms": "Ge6–O12", "group": "OH₂", "length_ang": 1.986, "bond_order": 0.42, "charge": -0.65, "hydrogen_bonds_accepted": 0, "angle_from_the_leaving_atom": 89}, {"atoms": "Ge6–O13", "group": "OH₂", "length_ang": 1.922, "bond_order": 0.49, "charge": -0.68, "hydrogen_bonds_accepted": 0, "angle_from_the_leaving_atom": 86}]}, {"point": "saddle 4", "what": "Between the two ends of its descents, Ge6–O5 breaks, H23 moves from O12 to O11 and H25 moves from O13 to O10.", "unstable_mode_per_cm": "46i", "that_mode_mostly_changes": ["O5–Ge6"], "free_energy_at_25_C_kJ_per_mol": {"ωB97M-V": 27.5, "PBE0-D3(BJ)": 26.9, "r²SCAN-D4": 13.5, "LC-ωPBE-D3(BJ)": 29.4, "ωB97M-V in C-PCM": 34.3}, "energy_without_thermal_terms_by_ωB97M-V_kJ_per_mol": -45.4, "centre": "Ge6", "centre's_charge": 1.88, "centre's_neighbours": [{"atoms": "Ge6–O5", "group": "OH(Si), which leaves", "length_ang": 2.983, "bond_order": 0.05, "charge": -0.88, "hydrogen_bonds_accepted": 0}, {"atoms": "Ge6–F7", "group": "F", "length_ang": 1.821, "bond_order": 0.53, "charge": -0.62, "hydrogen_bonds_accepted": 0, "angle_from_the_leaving_atom": 85}, {"atoms": "Ge6–F8", "group": "F", "length_ang": 1.801, "bond_order": 0.55, "charge": -0.61, "hydrogen_bonds_accepted": 0, "angle_from_the_leaving_atom": 83}, {"atoms": "Ge6–F9", "group": "F", "length_ang": 1.769, "bond_order": 0.6, "charge": -0.59, "hydrogen_bonds_accepted": 0, "angle_from_the_leaving_atom": 179}, {"atoms": "Ge6–O12", "group": "OH", "length_ang": 1.822, "bond_order": 0.65, "charge": -0.78, "hydrogen_bonds_accepted": 1, "angle_from_the_leaving_atom": 74}, {"atoms": "Ge6–O13", "group": "OH", "length_ang": 1.824, "bond_order": 0.65, "charge": -0.78, "hydrogen_bonds_accepted": 1, "angle_from_the_leaving_atom": 75}], "other_changing_bonds": [{"atoms": "O10–H25", "length_ang": 1.074, "bond_order": 0.57}, {"atoms": "O11–H23", "length_ang": 1.074, "bond_order": 0.56}, {"atoms": "O12–H23", "length_ang": 1.392, "bond_order": 0.26}, {"atoms": "O13–H25", "length_ang": 1.393, "bond_order": 0.26}], "other_imaginary_modes_counted_as_real_per_cm": ["20i"]}, {"point": "the products' complex", "molecules": "GeH₆O₃F₃⁺ + SiH₄O₄ + H₂O", "free_energy_at_25_C_kJ_per_mol": {"ωB97M-V": -6.1, "PBE0-D3(BJ)": 1.2, "r²SCAN-D4": -12.8, "LC-ωPBE-D3(BJ)": 0.0, "ωB97M-V in C-PCM": 10.3}, "energy_without_thermal_terms_by_ωB97M-V_kJ_per_mol": -93.2, "centre": "Ge6", "centre's_charge": 1.87, "centre's_neighbours": [{"atoms": "Ge6–O5", "group": "OH(Si), which leaves", "length_ang": 5.134, "bond_order": 0, "charge": -0.92, "hydrogen_bonds_accepted": 0}, {"atoms": "Ge6–F7", "group": "F", "length_ang": 1.788, "bond_order": 0.57, "charge": -0.6, "hydrogen_bonds_accepted": 0}, {"atoms": "Ge6–F8", "group": "F", "length_ang": 1.789, "bond_order": 0.57, "charge": -0.6, "hydrogen_bonds_accepted": 0}, {"atoms": "Ge6–F9", "group": "F", "length_ang": 1.787, "bond_order": 0.57, "charge": -0.6, "hydrogen_bonds_accepted": 0}, {"atoms": "Ge6–O11", "group": "OH₂", "length_ang": 1.963, "bond_order": 0.44, "charge": -0.67, "hydrogen_bonds_accepted": 0}, {"atoms": "Ge6–O12", "group": "OH₂", "length_ang": 1.966, "bond_order": 0.44, "charge": -0.66, "hydrogen_bonds_accepted": 0}, {"atoms": "Ge6–O13", "group": "OH₂", "length_ang": 1.937, "bond_order": 0.46, "charge": -0.67, "hydrogen_bonds_accepted": 0}]}], "barrier": {"at_25_C_kJ_per_mol": {"ωB97M-V": 35.8, "PBE0-D3(BJ)": 32.5, "r²SCAN-D4": 30.6, "LC-ωPBE-D3(BJ)": 38.0, "ωB97M-V in C-PCM": 51.1}, "range_over_the_methods_kJ_per_mol": 20.5, "that_range_as_percent_of_ωB97M-V's_barrier": 57, "by_ωB97M-V_it_runs": "from the separate reactants to saddle 1", "its_parts_by_ωB97M-V_kJ_per_mol": {"energy_in_a_vacuum": -6.5, "the_continuum": -27.3, "zero_point_energy": 7.7, "thermal_enthalpy": -5.4, "minus_T_times_entropy": 67.2}, "the_same_rise_by_the_structures'_B3LYP-D4_kJ_per_mol": 20.4}, "rates": [{"celsius": 25, "barrier_by_ωB97M-V_kJ_per_mol": 35.8, "log10_of_the_rate_per_second_with_1_mol_per_L_of_etchant": {"ωB97M-V": 6.5, "PBE0-D3(BJ)": 7.1, "r²SCAN-D4": 7.4, "LC-ωPBE-D3(BJ)": 6.1, "ωB97M-V in C-PCM": 3.8}, "log10_of_the_dilute_rate_constant_from_the_separate_reactants_by_ωB97M-V_L_per_mol_s": 6.5}, {"celsius": 80, "barrier_by_ωB97M-V_kJ_per_mol": 48.0, "log10_of_the_rate_per_second_with_1_mol_per_L_of_etchant": {"ωB97M-V": 5.8, "PBE0-D3(BJ)": 6.3, "r²SCAN-D4": 7.0, "LC-ωPBE-D3(BJ)": 5.4, "ωB97M-V in C-PCM": 3.6}}, {"celsius": 160, "barrier_by_ωB97M-V_kJ_per_mol": 65.6, "log10_of_the_rate_per_second_with_1_mol_per_L_of_etchant": {"ωB97M-V": 5.0, "PBE0-D3(BJ)": 5.4, "r²SCAN-D4": 6.2, "LC-ωPBE-D3(BJ)": 4.8, "ωB97M-V in C-PCM": 3.4}}], "other_minima": [{"point": "intermediate 4", "what": "an adduct", "molecules": "GeSiH₄O₅F₃⁻ + 2 H₃O⁺ + H₂O", "free_energy_at_25_C_kJ_per_mol": {"ωB97M-V": 10.8, "PBE0-D3(BJ)": 7.4, "r²SCAN-D4": -3.1, "LC-ωPBE-D3(BJ)": 11.5, "ωB97M-V in C-PCM": 29.9}, "energy_without_thermal_terms_by_ωB97M-V_kJ_per_mol": -67.7, "centre": "Ge6", "centre's_charge": 1.89, "centre's_neighbours": [{"atoms": "Ge6–O5", "group": "O(Si), which leaves", "length_ang": 1.781, "bond_order": 0.68, "charge": -0.98, "hydrogen_bonds_accepted": 0}, {"atoms": "Ge6–F7", "group": "F", "length_ang": 1.812, "bond_order": 0.54, "charge": -0.62, "hydrogen_bonds_accepted": 0, "angle_from_the_leaving_atom": 93}, {"atoms": "Ge6–F8", "group": "F", "length_ang": 1.769, "bond_order": 0.62, "charge": -0.57, "hydrogen_bonds_accepted": 0, "angle_from_the_leaving_atom": 117}, {"atoms": "Ge6–F9", "group": "F", "length_ang": 1.845, "bond_order": 0.48, "charge": -0.59, "hydrogen_bonds_accepted": 1, "angle_from_the_leaving_atom": 93}, {"atoms": "Ge6–O11", "group": "OH", "length_ang": 1.814, "bond_order": 0.68, "charge": -0.8, "hydrogen_bonds_accepted": 1, "angle_from_the_leaving_atom": 118}]}], "net_reaction": {"about": "That bond's reaction with the neutral reagent, between separate molecules in the continuum with no explicit water, each at 1 mol/L but for water, which is pure. Against eight measured equilibria, ωB97M-V's net reactions are 28 kJ/mol (109%) too favourable for the four in which HF replaces a borate's OH, and 6 (47%) off on average for the rest.", "smiles": "O + O[Si](O)(O)[O][Ge]([F])([F])[F] >> O[Si](O)(O)O + [OH][Ge]([F])([F])[F]", "free_energy_at_25_C_kJ_per_mol": {"ωB97M-V": -10.5, "PBE0-D3(BJ)": -10.7, "r²SCAN-D4": -11.2, "LC-ωPBE-D3(BJ)": -8.7, "CCSD(T)": -9.9, "ωB97M-V in C-PCM": -5.4}, "energy_without_thermal_terms_by_ωB97M-V_kJ_per_mol": 7.1}, "other_saddles_or_held_points": {"about": "These are the structures' own B3LYP-D4 energies, with no thermal terms, above the reactants' complex. None is on the paths above.", "list": [{"between": ["intermediate 4", "intermediate 1"], "is_a_saddle": true, "energy_kJ_per_mol": -27.6, "changing_bonds_ang": ["O–H 1.24", "O–H 1.18"]}, {"between": ["intermediate 3", "an adduct"], "is_a_saddle": true, "energy_kJ_per_mol": -22.1, "changing_bonds_ang": ["O–H 1.18", "O–H 1.24"]}, {"between": ["the products' complex", "an adduct"], "is_a_saddle": true, "energy_kJ_per_mol": -0.9, "changing_bonds_ang": ["O–Ge 3.03"]}, {"between": ["the products' complex", "an adduct"], "is_a_saddle": false, "energy_kJ_per_mol": 15.3, "changing_bonds_ang": ["O–Ge 3.46"]}, {"between": ["intermediate 1", "an adduct"], "is_a_saddle": true, "energy_kJ_per_mol": 20.0, "changing_bonds_ang": ["O–H 1.34", "O–H 1.11", "O–H 1.26", "O–H 1.17"]}]}, "starts_in_the_search": 9578, "series": ["MF₃–OSi(OH)₃, in which what changes is the element M", "GeF₃–OSi(OH)₃ with each etchant"], "structures_ang": {"the separate cluster": ["O -0.431 0.231 -1.640", "Si -0.932 0.560 -0.124", "O -2.371 -0.083 0.269", "O -1.135 2.136 0.207", "O 0.266 -0.069 0.822", "Ge 1.712 -0.985 0.685", "F 2.953 -0.177 -0.208", "F 1.483 -2.523 -0.072", "F 2.355 -1.295 2.256", "H -0.976 0.481 -2.401", "H -2.523 -1.032 0.142", "H -0.402 2.755 0.065"], "the reactants' complex": ["O 0.637 2.916 -1.841", "Si 0.239 1.646 -0.912", "O -1.240 1.125 -1.321", "O 1.420 0.547 -1.136", "O 0.255 2.108 0.680", "Ge -0.197 1.750 2.287", "F 0.925 0.673 3.055", "F -0.244 3.176 3.253", "F -1.750 0.997 2.448", "O 0.636 -1.801 -2.474", "O -2.234 -0.888 0.248", "O 1.902 -1.130 0.971", "O -0.126 -2.378 -0.117", "H -0.017 3.609 -2.016", "H -1.665 0.401 -0.800", "H 1.701 -0.011 -0.369", "H -0.076 -1.672 -3.121", "H 0.962 -0.900 -2.256", "H -0.964 -1.840 0.075", "H -3.086 -1.303 0.034", "H -2.334 -0.514 1.141", "H 2.731 -1.633 1.034", "H 1.774 -0.711 1.840", "H 0.629 -1.957 0.408", "H 0.119 -2.209 -1.111"], "saddle 1": ["O 0.258 1.533 2.216", "Si -1.272 1.227 1.686", "O -1.708 2.108 0.401", "O -2.398 1.552 2.809", "O -1.194 -0.373 1.349", "Ge -1.244 -1.685 0.236", "F -2.600 -2.637 0.808", "F -0.001 -2.881 0.422", "F -1.789 -1.428 -1.392", "O 0.684 -0.613 -0.782", "O -0.192 1.612 -1.834", "O 1.709 -2.192 -2.507", "O 2.179 0.037 1.011", "H 0.489 2.429 2.509", "H -1.192 2.011 -0.436", "H -2.290 1.214 3.711", "H 1.452 -0.322 0.033", "H 1.011 -2.701 -2.954", "H 0.407 0.232 -1.267", "H -0.711 1.492 -2.647", "H 0.480 2.280 -2.051", "H 2.276 -2.861 -2.089", "H 1.110 -1.252 -1.473", "H 1.604 0.649 1.543", "H 2.932 0.567 0.698"], "intermediate 1": ["O -3.321 -0.318 1.233", "Si -1.776 -0.386 0.731", "O -1.547 -1.361 -0.567", "O -0.893 -1.011 1.959", "O -1.255 1.062 0.233", "Ge 0.006 2.272 0.332", "F -0.359 3.948 -0.024", "F -0.119 2.539 2.095", "F 1.724 1.844 0.497", "O 2.372 -0.650 -0.418", "O 0.223 2.051 -1.626", "O 1.586 -2.085 1.458", "O 0.467 -0.493 -2.167", "H -3.988 0.134 0.693", "H -1.823 -2.290 -0.539", "H -1.002 -0.678 2.863", "H 2.346 0.268 -0.063", "H 2.037 -1.290 0.366", "H 1.676 -0.669 -1.160", "H 0.327 1.088 -1.928", "H 0.926 2.576 -2.050", "H 1.486 -3.017 1.205", "H 0.680 -1.770 1.697", "H 0.543 -0.831 -3.074", "H -0.315 -0.931 -1.746"], "saddle 2": ["O -3.296 -0.593 1.151", "Si -1.767 -0.676 0.600", "O -1.685 -1.430 -0.859", "O -0.883 -1.419 1.760", "O -1.077 0.745 0.302", "Ge -0.077 2.131 0.706", "F -0.941 3.636 0.443", "F -0.392 2.051 2.464", "F 1.618 2.531 0.996", "O 2.380 -1.030 -0.809", "O 0.427 2.102 -1.214", "O 1.600 -0.393 1.456", "O 0.376 -0.311 -2.250", "H -4.011 -0.320 0.556", "H -2.068 -2.311 -0.990", "H -1.161 -2.268 2.137", "H 2.544 -1.988 -0.868", "H 1.608 -0.801 -1.443", "H 2.069 -0.796 0.186", "H 1.276 2.522 -1.439", "H -0.421 -0.796 -1.920", "H 2.258 -0.438 2.166", "H 0.819 -0.921 1.746", "H 0.397 1.195 -1.661", "H 0.407 -0.421 -3.214"], "intermediate 2": ["O -1.957 0.430 1.244", "Si -0.840 -0.741 1.540", "O -0.587 -0.920 3.139", "O -1.291 -2.217 0.968", "O 0.444 -0.322 0.677", "Ge 1.535 -0.827 -0.673", "F 2.403 0.791 -0.664", "F 2.757 -1.589 0.391", "F 2.405 -1.317 -2.169", "O -1.161 1.933 -0.839", "O 0.173 -0.092 -1.944", "O 1.046 2.887 -0.125", "O 0.597 -2.593 -0.826", "H -2.779 0.480 1.755", "H -0.474 -0.140 3.703", "H -1.891 -2.809 1.448", "H -1.801 2.492 -1.308", "H -1.630 1.500 -0.079", "H 1.061 3.088 0.829", "H -0.361 0.695 -1.624", "H 1.647 2.093 -0.285", "H 0.080 2.571 -0.386", "H 0.515 0.114 -2.831", "H 0.305 -2.833 -1.723", "H -0.194 -2.671 -0.219"], "saddle 3": ["O 1.729 1.008 -1.720", "Si 0.233 1.306 -1.127", "O -0.015 2.866 -0.760", "O -1.002 0.816 -2.068", "O 0.201 0.379 0.241", "Ge 0.791 -1.447 0.491", "F 1.208 -1.004 2.179", "F 1.323 -3.134 0.756", "F 0.488 -1.737 -1.254", "O -2.706 -0.951 -0.689", "O -0.526 1.388 2.311", "O 2.624 -0.912 -0.076", "O -1.033 -1.856 0.964", "H 2.003 1.256 -2.616", "H 0.690 3.392 -0.351", "H -1.367 1.388 -2.762", "H -3.413 -0.442 -0.262", "H -2.214 -0.306 -1.245", "H -0.170 0.874 1.246", "H -1.495 1.341 2.399", "H -0.161 0.851 3.038", "H 3.196 -0.593 0.646", "H 2.579 -0.189 -0.760", "H -1.205 -2.801 1.124", "H -1.758 -1.494 0.295"], "intermediate 3": ["O 1.730 0.998 -1.750", "Si 0.255 1.325 -1.130", "O 0.032 2.881 -0.747", "O -1.010 0.840 -2.028", "O 0.247 0.387 0.244", "Ge 0.845 -1.470 0.484", "F 1.310 -1.016 2.149", "F 1.372 -3.159 0.721", "F 0.486 -1.727 -1.253", "O -2.683 -0.923 -0.582", "O -0.737 1.389 2.263", "O 2.651 -0.929 -0.136", "O -0.967 -1.847 1.003", "H 1.980 1.215 -2.662", "H 0.744 3.400 -0.341", "H -1.385 1.400 -2.724", "H -3.364 -0.402 -0.126", "H -2.207 -0.286 -1.161", "H -0.190 0.815 1.144", "H -1.697 1.238 2.289", "H -0.384 0.956 3.059", "H 3.246 -0.612 0.569", "H 2.590 -0.209 -0.822", "H -1.150 -2.787 1.180", "H -1.713 -1.474 0.357"], "saddle 4": ["O -1.771 -2.988 0.161", "Si -0.633 -1.831 0.220", "O -0.173 -1.748 1.796", "O 0.635 -2.143 -0.778", "O -1.097 -0.353 -0.266", "Ge 0.292 2.284 -0.374", "F -1.335 2.952 -0.847", "F 1.717 1.291 0.102", "F 1.144 3.834 -0.414", "O 1.515 -0.551 -2.629", "O 0.445 0.469 3.001", "O -0.320 2.116 1.334", "O 0.449 1.599 -2.057", "H -2.099 -3.309 -0.693", "H -0.118 -2.551 2.339", "H 1.146 -2.962 -0.680", "H 1.207 -0.843 -3.506", "H 1.185 -1.222 -1.946", "H 0.212 -0.433 2.605", "H -0.060 0.572 3.828", "H -1.924 0.020 0.074", "H -1.242 2.405 1.432", "H 0.107 1.205 2.296", "H -0.331 1.798 -2.602", "H 1.049 0.388 -2.397"], "the products' complex": ["O -2.038 3.363 -0.258", "Si -1.142 2.053 0.081", "O 0.067 1.793 -1.014", "O -2.036 0.701 -0.198", "O -0.583 2.179 1.596", "Ge 0.604 -2.188 -0.829", "F 2.171 -2.802 -0.226", "F 0.970 -2.539 -2.544", "F -0.254 -3.726 -0.528", "O 1.272 0.250 2.219", "O 1.452 -0.423 -0.970", "O -1.081 -1.387 -1.449", "O 0.036 -1.589 0.924", "H -1.852 4.207 0.182", "H 0.685 2.513 -1.219", "H -2.803 0.497 0.360", "H 2.161 0.442 1.875", "H 0.105 1.535 1.894", "H 2.170 -0.369 -1.626", "H -1.096 -1.182 -2.401", "H 0.891 0.415 -1.048", "H -1.461 -0.591 -0.954", "H 1.391 0.051 3.162", "H 0.582 -0.894 1.442", "H -0.211 -2.310 1.530"], "intermediate 4": ["O -3.117 -0.720 1.152", "Si -1.561 -0.370 0.840", "O -0.999 -1.079 -0.542", "O -0.686 -1.057 2.050", "O -1.362 1.218 0.667", "Ge -0.144 2.412 0.156", "F -1.406 3.635 -0.284", "F 0.465 3.519 1.395", "F 1.255 1.291 0.591", "O 2.508 -0.913 -0.152", "O 0.462 2.353 -1.552", "O 1.549 -2.338 1.595", "O 0.389 -0.011 -2.446", "H -3.821 -0.270 0.660", "H -1.058 -2.043 -0.644", "H -0.929 -0.923 2.980", "H 2.061 -0.048 0.012", "H 1.993 -1.746 0.779", "H 2.227 -1.188 -1.041", "H -0.043 2.960 -2.121", "H 0.452 0.991 -2.158", "H 1.359 -3.237 1.272", "H 0.668 -1.902 1.824", "H -0.086 -0.062 -3.297", "H -0.176 -0.473 -1.735"]}, "run_times": ["search by a learned potential (OrbMol-v2) plus a model of solvation (25 atoms): 496 s on 32 vCPUs (AMD EPYC).", "convergence of saddles, with the descents to their ends, by B3LYP-D4 in C-PCM water, in PySCF, 10 runs (25 atoms): 246 to 2,304 s each on 8 vCPUs (AMD EPYC, Intel Xeon).", "relaxation of the lowest candidates by B3LYP-D4 in C-PCM water, in PySCF, 9 runs (12 to 25 atoms): 39 to 625 s each on 8 vCPUs (AMD EPYC, Intel Xeon).", "vibrations by B3LYP-D4 in C-PCM water, in PySCF, 11 runs (12 to 25 atoms): 109 to 1,699 s each on 16 vCPUs (AMD EPYC, Intel Xeon).", "def2-TZVPD single points in PySCF, in four functionals in SMD water, and in ωB97M-V also in C-PCM and a vacuum, 14 runs (25 atoms): 407 to 843 s each on 8 vCPUs (AMD EPYC, Intel Xeon).", "search by a learned potential (OrbMol-v2) plus a model of solvation, 2 runs (12 to 13 atoms): 94 to 310 s each on 16 vCPUs (AMD EPYC, Intel Xeon).", "relaxation of the lowest candidates by B3LYP-D4 in C-PCM water, in PySCF, 4 runs (3 to 13 atoms): 17 to 107 s each on 4 vCPUs (AMD EPYC).", "vibrations by B3LYP-D4 in C-PCM water, in PySCF, 4 runs (3 to 13 atoms): 7 to 149 s each on 4 vCPUs (AMD EPYC, Intel Xeon).", "search by a learned potential (OrbMol-v2) plus a model of solvation, 3 runs (3 to 9 atoms): 10 to 208 s each on 4 vCPUs (AMD EPYC).", "def2-TZVPD single points in PySCF, in four functionals in SMD water, and in ωB97M-V also in C-PCM and a vacuum, 5 runs (3 to 13 atoms): 18 to 450 s each on 4 vCPUs (AMD EPYC, Intel Xeon)."]}